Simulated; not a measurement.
{"material": "amorphous Si₃₈Ba₃₅B₂₇ oxynitride with 19% N", "nominal_atomic_percent": {"B": 11.33, "Ba": 14.68, "N": 11.03, "O": 47.02, "Si": 15.94}, "how_its_cells_were_made": "The learned potential PET-MAD-S 1.6 cooled 6 melts of about 100 atoms (starting temperature 4100 to 4500 K) at 110 to 120 K/ps, with its pressure corrected to DFT's, to 45% of their starting temperature, and then to 300 K in a few ps. VASP, in r²SCAN+rVV10 without spin, then relaxed each glass's atoms and volume at 0 K. Springs kept the hot anions from pairing. So fast a quench leaves more disorder than a real glass has, and the composition may really crystallise or unmix.", "caution": "Some of these results are doubtful; see the notes after them.", "cell": "Number 2 of 6. One cell's values scatter about the glass's.", "atoms_in_the_cell": {"B": 11, "Ba": 14, "N": 11, "O": 46, "Si": 16}, "structure": {"method": "A learned potential's quench, last relaxed in r²SCAN+rVV10 by our DFT code.", "cubic_cell_side_angstrom": 11.337, "positions_angstrom": {"B": [[9.95, 2.66, 6.39], [7.45, 2.64, 5.41], [2.87, 2.21, 2.63], [8.95, 6.28, 0.34], [5.01, 2.49, 6.18], [3.65, 8.61, 6.61], [7.66, 9.52, 7.02], [9.39, 5.39, 7.95], [3.31, 2.57, 4.55], [3.68, 6.5, 11.13], [5.02, 2.16, 8.68]], "Ba": [[8.64, 6.64, 3.39], [7.99, 1.03, 8.04], [5.26, 4.88, 2.14], [11.21, 3.55, 2.98], [1.37, 7.49, 8.53], [6.79, 4.54, 9.81], [6.12, 9.19, 4.36], [4.1, 9.43, 9.76], [2.62, 10.56, 4.41], [9.45, 9.63, 11.33], [1.26, 0.44, 7.65], [9.0, 0.01, 3.9], [10.62, 3.27, 10.15], [1.01, 7.35, 1.38]], "N": [[4.69, 10.26, 1.31], [8.71, 2.44, 5.65], [5.95, 1.84, 9.66], [2.51, 6.41, 3.62], [3.66, 2.37, 5.89], [3.83, 8.35, 5.25], [6.09, 5.78, 7.52], [4.18, 2.62, 3.33], [5.06, 6.66, 11.06], [8.82, 6.7, 7.64], [6.11, 2.59, 5.16]], "O": [[10.79, 8.54, 6.95], [1.53, 9.92, 9.47], [2.05, 2.39, 3.92], [10.33, 1.91, 7.43], [7.95, 4.2, 2.62], [5.18, 0.17, 4.15], [0.55, 9.95, 0.66], [2.71, 0.06, 11.13], [7.11, 2.76, 0.54], [3.91, 7.55, 7.62], [8.76, 4.25, 8.22], [6.59, 9.04, 11.22], [3.6, 5.05, 8.36], [5.61, 2.39, 7.44], [2.71, 7.35, 10.7], [3.99, 5.67, 5.77], [7.46, 9.86, 2.19], [3.24, 5.33, 0.5], [6.9, 1.7, 2.84], [9.16, 5.21, 10.93], [10.82, 3.66, 5.87], [10.36, 8.1, 9.5], [1.12, 5.77, 6.01], [7.53, 6.63, 0.56], [6.86, 8.39, 6.91], [2.79, 0.8, 2.27], [3.64, 2.36, 8.79], [1.47, 3.63, 7.69], [3.18, 9.78, 7.14], [9.49, 8.83, 4.59], [4.72, 1.57, 0.72], [9.35, 1.97, 1.95], [8.63, 9.48, 8.04], [2.05, 3.75, 10.17], [11.12, 6.0, 3.71], [9.77, 7.11, 1.04], [10.85, 5.33, 7.98], [0.17, 0.67, 10.24], [7.06, 7.44, 9.41], [7.5, 10.6, 6.26], [0.01, 10.61, 5.35], [5.32, 6.74, 3.7], [2.4, 3.06, 1.53], [6.94, 0.15, 0.19], [0.79, 8.16, 4.79], [0.6, 4.71, 0.71]], "Si": [[0.43, 4.58, 6.83], [5.54, 1.66, 3.78], [6.33, 10.18, 1.07], [2.08, 4.19, 0.44], [7.12, 7.0, 7.81], [9.66, 8.16, 8.09], [3.9, 6.8, 4.53], [6.13, 1.55, 11.28], [1.15, 10.82, 10.78], [2.76, 3.72, 8.69], [4.48, 6.0, 7.26], [1.09, 6.54, 4.49], [7.93, 2.72, 2.02], [3.74, 0.27, 1.05], [6.48, 7.44, 10.94], [10.88, 9.06, 5.38]]}}, "density": {"method": "The volume that VASP's r²SCAN+rVV10 gave after the learned potential's quench.", "known_error": "It was 4% from the measured density (root mean square) in 45 oxide glasses and dense films.", "g_per_cm3": 3.85}, "thermal_conductivity": {"method": "Calculated by the harmonic theory of Allen and Feldman, in r²SCAN+rVV10 without spin, by our plane-wave PAW DFT code. That relaxed the cell's atoms again at its volume, to 0.003 eV/Å, and found its force constants by perturbation theory, at 500 eV and Γ. They were interpolated to 4×4×4 wavevectors, with the long-ranged forces of the Born charges. A mode's diffusivity sums its couplings to the others by the heat flux, and we gave that sum's delta function a Gaussian's standard deviation of 1.4 meV, which is four spacings of the lower half of the modes. The modes have Bose–Einstein statistics, and the structure is frozen at every temperature. Anharmonicity, the long free paths of sound waves, any electrons' heat and a film's interfaces are left out.", "known_error": "It usually reads low, and it failed its check on films. For about 55 bulk oxide glasses at room temperature, it gave a median 0.8 of the measured value, and 0.65 to 1.1 for eight in ten. About a quarter of those were measured as diffusivities, which we multiplied by our own heat capacities. For 19 oxide and nitride films the median was 0.8 too, but that range was 0.5 to 1.6, and it predicted the changes between one laboratory's films no better than assuming none. In–Zn and In–Ga–Zn oxides read 0.45 to 0.75, and no oxide of Hf or Zr could be checked. Other temperatures are nearly unchecked, and the cold values can be much lower still, as Si₃N₄'s was at 100 K.", "cautions": ["Some of these results are doubtful; see the notes after them."], "at_300_k_w_per_m_k": 0.529, "along_x_y_and_z_at_300_k_w_per_m_k": [0.59, 0.463, 0.535], "by_temperature_w_per_m_k": {"100 K": 0.317, "150 K": 0.4, "200 K": 0.457, "250 K": 0.498, "300 K": 0.529, "400 K": 0.573, "500 K": 0.602, "600 K": 0.62}, "notes_on_the_results": {"cautions": ["In this cell, some interpolated modes away from Γ are imaginary, and are left out."]}}, "dielectric_response": {"method": "Perturbation theory in r²SCAN+rVV10 by our DFT code, on a shifted 2×2×2 mesh, with the ions' part from the harmonic modes at Γ. One soft mode can dominate that part in a cell.", "known_error": "These weren't themselves checked against measurements. In 356 oxide cells both constants were a median 2% above those of a method in VASP, whose static constant erred by about 25% against measured oxides. That one was 1.6 to 1.8 times too high for five of nine films with much La or Zr, and only 0.4 to 0.6 of the four highest measured constants, those of Nb₂O₅, SrTa₂O₆, LaLuO₃ and a bismuth borate.", "electronic_dielectric_constant": 2.95, "static_dielectric_constant": 9.29, "mean_born_charges_e": {"B": 2.07, "Ba": 2.65, "N": -2.11, "O": -1.89, "Si": 3.15}}, "notes_on_the_results": {"caution": ["In this cell, as last relaxed in r²SCAN+rVV10 by our DFT code, boron has only two neighbours within 2 Å at 1 of 11 sites. The learned potential's fast quench often leaves such atoms, which a real glass needn't have. In r²SCAN+rVV10, cells with them typically have a harmonic mode at 1,800 to 2,100 cm⁻¹, which cells without them lack."]}, "run_times": ["r²SCAN+rVV10 relaxation, perturbation theory with a field and Allen–Feldman sums in our DFT code (98 atoms): 469 s on 16 vCPUs (AMD EPYC)."]}